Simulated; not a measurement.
{"material": "amorphous Hf₅₄Zr₂₀Y₁₅Si₁₁ oxynitride with 35% N", "nominal_atomic_percent": {"Hf": 20.47, "N": 21.73, "O": 40.36, "Si": 4.17, "Y": 5.69, "Zr": 7.58}, "how_its_cells_were_made": "The learned potential PET-MAD-S 1.6 cooled 6 melts of about 100 atoms (starting temperature 4200 to 4500 K) at 93 to 99 K/ps, with its pressure corrected to DFT's, to 45% of their starting temperature, and then to 300 K in a few ps. VASP, in r²SCAN+rVV10 without spin, then relaxed each glass's atoms and volume at 0 K. Springs kept the hot anions from pairing. So fast a quench leaves more disorder than a real glass has, and the composition may really crystallise or unmix.", "cell": "Number 3 of 6. One cell's values scatter about the glass's.", "atoms_in_the_cell": {"Hf": 20, "N": 22, "O": 40, "Si": 4, "Y": 6, "Zr": 8}, "structure": {"method": "A learned potential's quench, last relaxed in r²SCAN+rVV10 by our DFT code.", "cubic_cell_side_angstrom": 10.855, "positions_angstrom": {"Hf": [[8.24, 5.95, 6.94], [0.19, 5.95, 4.97], [8.27, 2.81, 7.89], [5.67, 4.38, 5.32], [4.07, 9.93, 4.91], [0.88, 8.5, 10.24], [2.98, 5.1, 3.67], [8.15, 0.86, 1.69], [2.69, 0.39, 1.97], [7.76, 0.79, 4.89], [3.01, 7.05, 6.43], [2.46, 2.79, 10.79], [3.56, 8.13, 2.0], [5.79, 1.84, 10.55], [6.11, 6.51, 2.16], [5.63, 4.47, 8.54], [6.59, 8.21, 5.02], [5.42, 1.36, 6.78], [8.39, 6.87, 10.32], [0.07, 5.5, 8.54]], "N": [[4.73, 8.27, 6.2], [2.65, 9.44, 3.25], [6.99, 4.14, 6.98], [3.9, 1.55, 0.61], [3.8, 3.24, 4.16], [6.34, 4.72, 3.37], [1.94, 6.92, 4.25], [6.88, 2.61, 1.39], [1.23, 5.8, 6.78], [3.82, 5.46, 5.49], [1.2, 1.81, 1.31], [9.76, 5.09, 10.39], [7.62, 1.03, 7.09], [1.61, 1.35, 3.98], [9.29, 1.56, 3.69], [6.3, 2.29, 5.0], [4.2, 0.7, 3.39], [1.66, 1.31, 9.44], [7.08, 3.23, 9.52], [3.45, 0.81, 5.97], [0.01, 9.13, 4.18], [6.97, 0.21, 0.0]], "O": [[10.26, 6.44, 2.91], [6.83, 0.44, 3.09], [2.23, 8.78, 8.87], [8.32, 9.41, 4.59], [9.17, 4.96, 5.1], [10.0, 1.89, 8.87], [9.46, 6.94, 8.46], [5.98, 10.4, 5.47], [9.66, 10.37, 1.38], [1.09, 4.25, 4.19], [7.68, 7.05, 3.47], [9.54, 4.39, 7.56], [10.06, 7.58, 0.46], [1.93, 7.44, 1.06], [6.93, 6.11, 8.76], [6.59, 6.31, 5.76], [7.45, 8.37, 6.94], [1.24, 6.43, 9.86], [5.05, 9.24, 9.16], [4.13, 9.72, 0.89], [4.97, 1.11, 8.75], [9.45, 2.01, 0.57], [7.43, 8.5, 9.49], [1.58, 10.11, 0.43], [9.82, 4.12, 2.08], [5.28, 8.19, 3.33], [1.94, 4.59, 0.94], [4.25, 6.27, 8.26], [1.31, 3.75, 8.78], [4.03, 6.03, 2.24], [0.84, 2.14, 6.83], [4.2, 4.0, 10.04], [9.61, 7.34, 5.77], [10.34, 9.85, 9.55], [7.44, 8.08, 1.15], [9.98, 9.98, 6.58], [2.18, 9.05, 5.75], [5.03, 7.27, 0.44], [7.55, 5.55, 0.98], [4.54, 3.32, 7.13]], "Si": [[0.69, 2.24, 8.44], [3.23, 1.65, 4.42], [9.71, 8.92, 5.38], [1.58, 8.58, 4.22]], "Y": [[3.33, 6.01, 10.52], [9.31, 8.46, 2.44], [1.0, 0.21, 5.79], [3.32, 10.55, 9.6], [2.45, 3.79, 6.52], [8.51, 10.01, 8.27]], "Zr": [[8.43, 5.08, 3.31], [0.19, 5.71, 1.04], [5.61, 2.27, 3.06], [8.38, 3.7, 0.31], [0.13, 2.48, 3.03], [6.11, 9.24, 0.11], [10.83, 0.63, 10.78], [5.75, 7.82, 8.01]]}}, "density": {"method": "The volume that VASP's r²SCAN+rVV10 gave after the learned potential's quench.", "known_error": "It was 4% from the measured density (root mean square) in 45 oxide glasses and dense films.", "g_per_cm3": 7.65}, "thermal_conductivity": {"method": "Calculated by the harmonic theory of Allen and Feldman, in r²SCAN+rVV10 without spin, by our plane-wave PAW DFT code. That relaxed the cell's atoms again at its volume, to 0.003 eV/Å, and found its force constants by perturbation theory, at 500 eV and Γ. They were interpolated to 4×4×4 wavevectors, with the long-ranged forces of the Born charges. A mode's diffusivity sums its couplings to the others by the heat flux, and we gave that sum's delta function a Gaussian's standard deviation of 1.1 meV, which is four spacings of the lower half of the modes. The modes have Bose–Einstein statistics, and the structure is frozen at every temperature. Anharmonicity, the long free paths of sound waves, any electrons' heat and a film's interfaces are left out.", "known_error": "It usually reads low, and it failed its check on films. For about 55 bulk oxide glasses at room temperature, it gave a median 0.8 of the measured value, and 0.65 to 1.1 for eight in ten. About a quarter of those were measured as diffusivities, which we multiplied by our own heat capacities. For 19 oxide and nitride films the median was 0.8 too, but that range was 0.5 to 1.6, and it predicted the changes between one laboratory's films no better than assuming none. In–Zn and In–Ga–Zn oxides read 0.45 to 0.75, and no oxide of Hf or Zr could be checked. Other temperatures are nearly unchecked, and the cold values can be much lower still, as Si₃N₄'s was at 100 K.", "at_300_k_w_per_m_k": 0.8, "along_x_y_and_z_at_300_k_w_per_m_k": [0.866, 0.798, 0.736], "by_temperature_w_per_m_k": {"100 K": 0.387, "150 K": 0.54, "200 K": 0.655, "250 K": 0.74, "300 K": 0.8, "400 K": 0.876, "500 K": 0.919, "600 K": 0.944}}, "dielectric_response": {"method": "Perturbation theory in r²SCAN+rVV10 by our DFT code, on a shifted 2×2×2 mesh, with the ions' part from the harmonic modes at Γ. One soft mode can dominate that part in a cell.", "known_error": "These weren't themselves checked against measurements. In 356 oxide cells both constants were a median 2% above those of a method in VASP, whose static constant erred by about 25% against measured oxides. That one was 1.6 to 1.8 times too high for five of nine films with much La or Zr, and only 0.4 to 0.6 of the four highest measured constants, those of Nb₂O₅, SrTa₂O₆, LaLuO₃ and a bismuth borate.", "electronic_dielectric_constant": 5.24, "static_dielectric_constant": 22.3, "mean_born_charges_e": {"Hf": 4.83, "N": -3.16, "O": -2.58, "Si": 3.15, "Y": 4.0, "Zr": 4.92}}, "run_times": ["r²SCAN+rVV10 relaxation, perturbation theory with a field and Allen–Feldman sums in our DFT code (100 atoms): 731 s on 16 vCPUs (AMD EPYC)."]}